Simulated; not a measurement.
{"formula": "CeNi5Si2", "space_group": "Immm", "property": "relaxed structure and formation energy", "method": {"name": "r²SCAN", "program": "dft", "known_error": "On alloys and other crystals with few anions or none in our tests, it missed measured formation enthalpies by 0.05 eV per atom and volumes by 1.5% on average. Its competing phases and elements may have used any of our builds. Put on one zero, their energies agreed within 0.13 meV per atom in nine of ten, but about one magnetic run in fifty ended in another state."}, "notes": ["A learned potential took the relaxation's first steps, and DFT finished it. No distortion of lower symmetry was looked for, except any that an order of spins or orbitals brings, so the crystal may be unstable against one.", "The hull is built from a list of measured and predicted phases of these elements, in the same method. Most of those were relaxed by a learned potential and then loosely by DFT, which in a few left the potential's cell as it was.", "In our tests the cohesive energies of 22 transition metals missed by 0.4 eV per atom on average, and a compound carries its elements' errors in proportion.", "The states at the Fermi level are averaged over about 0.1 eV.", "A label such as Ni1 counts that element's sites, in the structure's order.", "The formation energy is relative to fcc Ce, ferromagnetic fcc Ni and diamond Si.", "Our list of phases has no other structure of this formula, so none was compared.", "r²SCAN leaves the 4f electron of trivalent Ce at the Fermi level, which can make an insulator a metal. A partly filled 4f shell has several states in r²SCAN, and a calculation can end in one that is up to 0.1 eV per atom above the lowest.", "r²SCAN can give a metal moments that are too large, or that the real one lacks, and can choose the wrong order.", "The moment on Ce is the spin alone, without the orbital moment, which opposes the spin and is usually larger."], "structure": {"cell": {"a": 3.643, "b": 6.484, "c": 9.129}, "sites": [["Ce", "2a", 0, 0, 0], ["Ni", "2d", 0.5, 0, 0.5], ["Ni", "8l", 0, 0.1876, 0.3509], ["Si", "4j", 0.5, 0, 0.2585]], "relaxed_in": "r²SCAN", "before_relaxation": {"source": "a calculated one from the Alexandria database", "space_group": "Immm", "cell": {"a": 3.655, "b": 6.551, "c": 9.152}, "sites": [["Ce", "2a", 0, 0, 0], ["Ni", "2d", 0.5, 0, 0.5], ["Ni", "8l", 0, 0.1886, 0.3526], ["Si", "4j", 0.5, 0, 0.2565]]}}, "values": {"formation_energy_eV_per_atom": -0.544, "energy_above_hull_meV_per_atom": 59, "cohesive_energy_eV_per_atom": 5.12, "band_gap_eV": 0.0, "states_at_fermi_level_per_eV_per_atom": 0.76, "unenhanced_sommerfeld_coefficient_mJ_per_K2_per_mol_of_atoms": 1.79, "density_g_per_cm3": 7.54, "volume_Å3_per_atom": 13.48, "magnetic_order": "antiferromagnetic", "kind_of_order_is_decided_in_this_method": true, "net_moment_μB_per_formula_unit": 0.0, "dimensions_of_bonding": 3, "is_polar": false, "nearest_neighbours_Å": {"Ni–Si": 2.2, "Ce–Si": 2.98}, "neighbours": {"Ce": "4 Si at 2.98 Å, 14 Ni (8 at 3.05, 2 at 3.24 and 4 at 3.43 Å) and 2 Ce at 3.64 Å", "Ni1": "2 Si at 2.20 Å (180° apart), 8 Ni at 2.58 Å and 2 Ce at 3.24 Å", "Ni2": "3 Si (1 at 2.26 and 2 at 2.35 Å), 6 Ni at 2.43 to 2.72 Å and 3 Ce (2 at 3.05 and 1 at 3.43 Å)", "Si": "7 Ni (1 at 2.20, 2 at 2.26 and 4 at 2.35 Å) and 2 Ce at 2.98 Å"}, "shortest_distances_of_other_pairs_Å": {"Si–Si": 3.64}, "lowest_mixture_of_other_formulas": [{"formula": "CeNi5Si3", "space_group": "Cmcm", "share_of_atoms": 0.511, "formation_energy_eV_per_atom": -0.686, "structure_is_from": "our own calculations"}, {"formula": "CeNi4Si", "space_group": "Cmmm", "share_of_atoms": 0.273, "formation_energy_eV_per_atom": -0.556, "structure_is_from": "the Materials Project"}, {"formula": "Ce2Ni14Si3", "space_group": "R-3m", "share_of_atoms": 0.216, "formation_energy_eV_per_atom": -0.467, "structure_is_from": "OQMD"}], "energy_above_that_mixture_meV_per_atom": 59}, "notes_on_the_results": {"notes": ["The relaxed crystal is itself among the listed phases, one from Alexandria."]}, "run_times": {"relaxation_and_ground_state": ["The learned potential PET-OMat, first guess at the structure, which DFT may not use (8 atoms): 9 s on 4 vCPUs (AMD EPYC).", "r²SCAN single point, 5 runs (8 atoms): from 14 s (288 k-points, light settings) to 39 s (576 k-points, spin-polarised, light settings) on 4 vCPUs (Intel Xeon), summing to 2.0 min.", "r²SCAN single point, 9 runs (spin-polarised): from 7 s (16 atoms, 180 k-points, light settings) to 1.7 min (16 atoms, 576 k-points) on 16 vCPUs, summing to 5.5 min.", "r²SCAN relaxation (8 atoms, 320 k-points, spin-polarised, 6 steps): 8 s on 16 vCPUs (AMD EPYC).", "r²SCAN single point with band energies (16 atoms, 576 k-points, bands at 334 k-points, spin-polarised): 3.8 min on 16 vCPUs (Intel Xeon).", "Together these used 2.7 vCPU-hours."]}}